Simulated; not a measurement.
{"material": "CrP₂ on AlN(0001)", "family": "contacts to nitride semiconductors", "design": {"semiconductor": "AlN", "face": "(0001)", "contact": "CrP2"}, "name": "CrP₂ on AlN(0001)", "semiconductor": "AlN", "semiconductor_face": "(0001)", "contact": "CrP2", "contact_structure": "relaxed from COD 2107004", "contact_space_group": "C2/m", "spin": "none, so any magnetic order is left out", "terminating_element": null, "segregated_element": null, "method": "Periodic cells of alternating semiconductor and contact, each with two interfaces and its own orientation of the contact, which takes the strain. The learned potential PET-MAD chose each cell's endings and arrangement. Our DFT code then relaxed all but the semiconductor's middle in r²SCAN (PAW, 480 eV). A barrier joins r²SCAN's Fermi level to the bulk's HSE06 band edges through the electrostatic potential in that middle, with spin–orbit coupling in the valence edge. It is the named face's, and the interface energy is the mean of that face's and the opposite one's. The interface energy is against the bulk semiconductor and the strained contact, whose strain energy is the learned potential's, at the chemical potentials given, which are in the middle of any range that is left free, and against the pure element for any added atoms. That with no reservoir has each cell at the potentials that favour it least, of those that the two crystals allow. A relaxation has settled once its forces are under 0.12 eV/Å and the next step promises under 0.03 eV, or once they are under 0.35 eV/Å and two steps have gained under 0.03 eV.", "check_against_measurements": {"summary": "This method failed its comparison with measurements on such contacts. Against published electron barriers of 13 contacts on GaN and AlN, it was 1.16 eV off (root mean square), though studies of n-type and p-type layers differ by more than that among themselves. Within one study, the difference between two contacts was 1.00 eV off, which is worse than the 0.42 eV of predicting none. AlGaN₂, BN, most compounds and interface energies are unchecked. That comparison came before the search was made to favour stoichiometric faces, and a rerun of most of its cases was still worse than predicting none. The calculated gaps of GaN and AlN are 3.15 and 5.61 eV, against a measured 3.43 (Liu et al., MRS Proceedings) and 6.02 (Physical Review B 82, 075208, 2010). So these values are this method's, and aren't known to be a real contact's.", "properties": {}}, "notes": ["on this polar face the barrier is rough, as the potential's slope in the semiconductor's middle is followed in a straight line to the face", "every interface is clean and at 0 K; the search lets the outer 3 to 4 Å of each crystal mix, which for a reactive metal can take up most or all of the contact, as that may be only 11 Å thick", "the search is short and can miss the lowest arrangement, and the barriers have no image lowering or band bending", "the k-mesh is shifted to leave out the zone's centre, so states at a band's very edge aren't sampled; a negative barrier means that the Fermi level lies in the band, and its size is rough", "VASP supplied the band edges' small steps from the k-mesh to the true extrema, and the spin–orbit shift", "in choosing the cells, any more or less N than a stoichiometric face has was priced at whichever end of the semiconductor's range of chemical potentials favours it least", "the search could add or remove outer atoms, so the element that meets the contact needn't be the one that usually ends this face"], "electron_barrier_eV": 2.08, "hole_barrier_eV": 3.53, "hse06_band_gap_eV": 5.61, "interface_energy_J_per_m2": 2.11, "interface_energy_with_no_reservoir_J_per_m2": 2.18, "values_are": "means over the cells", "cells_without_a_result": 0, "barrier_standard_error_eV": 0.19, "barrier_standard_error_is": "from the 0.27 eV by which such a contact's cells usually scatter", "chemical_potentials_against_the_elements_eV": {"Al": -1.63, "N": -1.63, "Cr": -0.66, "P": -0.33}, "cells": [{"contact_face": "(001)", "contact_strains_percent": [1.1, -5.3], "area_angstrom2": 58.5, "formula": "Al63Cr20N63P43", "electron_barrier_eV": 2.09, "hole_barrier_eV": 3.51, "interface_energy_J_per_m2": 2.04, "rough_electron_barrier_at_the_opposite_face_eV": 1.67, "k_mesh": [4, 4, 1], "largest_force_eV_per_angstrom": 0.115, "relaxation_settled": true, "thickest_mixed_layer_angstrom": 0.0, "contact_atoms": 63, "contact_atoms_over_3.6_angstrom_from_the_semiconductors": 48, "structure_from_the_learned_potential": {"lattice_angstrom": [[-1.553, 8.069, 0.0], [-6.212, -5.38, 0.0], [-1.661, -5.93, 36.631]], "species": ["P", "P", "P", "P", "P", "Cr", "Cr", "Cr", "Cr", "Cr", "P", "P", "P", "P", "P", "P", "N", "N", "N", "N", "N", "N", "N", "Al", "Al", "Al", "Al", "Al", "Al", "Al", "N", "N", "N", "N", "N", "N", "N", "Al", "Al", "Al", "Al", "Al", "Al", "Al", "N", "N", "N", "N", "N", "N", "N", "Al", "Al", "Al", "Al", "Al", "Al", "Al", "N", "N", "N", "N", "N", "N", "N", "Al", "Al", "Al", "Al", "Al", "Al", "Al", "N", "N", "N", "N", "N", "N", "N", "Al", "Al", "Al", "Al", "Al", "Al", "Al", "N", "N", "N", "N", "N", "N", "N", "Al", "Al", "Al", "Al", "Al", "Al", "Al", "N", "N", "N", "N", "N", "N", "N", "Al", "Al", "Al", "Al", "Al", "Al", "Al", "N", "N", "N", "N", "N", "N", "N", "Al", "Al", "Al", "Al", "Al", "Al", "Al", "N", "N", "N", "N", "N", "N", "N", "Al", "Al", "Al", "Al", "Al", "Al", "Al", "P", "P", "P", "P", "P", "P", "P", "Cr", "Cr", "Cr", "Cr", "Cr", "P", "P", "P", "P", "P", "P", "P", "P", "P", "P", "Cr", "Cr", "Cr", "Cr", "Cr", "P", "P", "P", "P", "P", "P", "P", "P", "P", "P", "Cr", "Cr", "Cr", "Cr", "Cr", "P", "P", "P", "P", "P"], "cartesian_positions_angstrom": [[-3.442, 4.181, -14.383], [-4.043, -0.098, -14.249], [-6.909, -0.595, -14.253], [-1.366, 0.481, -14.235], [-6.198, 3.704, -14.238], [-2.401, 6.314, -13.734], [-3.539, -2.447, -13.704], [-3.048, 1.932, -13.688], [-5.917, 1.409, -13.589], [-6.438, -2.939, -13.552], [-7.677, 2.61, -12.306], [-1.884, 3.054, -12.058], [-4.897, -2.113, -12.018], [-3.136, 5.116, -12.022], [-4.425, 1.85, -11.934], [-5.56, 0.018, -11.817], [-7.752, 2.668, -10.416], [-4.648, 2.621, -10.351], [-4.724, -2.626, -10.338], [-1.639, 2.72, -10.337], [-3.094, 5.388, -10.282], [-6.194, 0.018, -10.206], [-3.09, -0.017, -10.018], [-4.684, 4.475, -9.775], [-6.264, -3.598, -9.767], [-1.568, -0.872, -9.678], [-6.24, 1.826, -9.643], [-1.553, 4.495, -9.633], [-3.1, 1.722, -9.584], [-4.582, -0.874, -9.516], [-4.682, 4.479, -7.883], [-6.229, -3.598, -7.876], [-6.208, 1.808, -7.796], [-1.545, 4.483, -7.791], [-1.503, -0.924, -7.783], [-3.104, 1.834, -7.735], [-4.687, -0.917, -7.691], [-3.083, -0.005, -7.196], [-3.117, 5.371, -7.177], [-4.676, -2.716, -7.169], [-0.002, 0.001, -7.16], [-4.659, 2.708, -7.155], [-1.544, 2.693, -7.153], [-6.22, 0.01, -7.129], [-4.662, -2.708, -5.292], [-6.221, 0.008, -5.266], [-3.099, -0.002, -5.297], [-4.663, 2.697, -5.284], [0.002, 0.006, -5.286], [-1.54, 2.691, -5.282], [-3.115, 5.368, -5.297], [-6.211, -3.589, -4.656], [-1.558, 4.483, -4.661], [-4.654, -0.898, -4.68], [-6.213, 1.8, -4.659], [-1.556, -0.899, -4.675], [-3.104, 1.789, -4.675], [-4.662, 4.481, -4.659], [-6.212, -3.586, -2.781], [-1.553, 4.483, -2.781], [-4.659, -0.897, -2.781], [-6.212, 1.793, -2.781], [-1.553, -0.897, -2.781], [-3.106, 1.793, -2.781], [-4.659, 4.483, -2.781], [-4.659, -2.69, -2.193], [-6.212, 0.0, -2.193], [-3.106, 0.0, -2.193], [-4.659, 2.69, -2.193], [0.0, 0.0, -2.193], [-1.553, 2.69, -2.193], [-3.106, 5.38, -2.193], [-4.659, -2.69, -0.294], [-6.212, 0.0, -0.294], [-3.106, 0.0, -0.294], [-4.659, 2.69, -0.294], [0.0, 0.0, -0.294], [-1.553, 2.69, -0.294], [-3.106, 5.38, -0.294], [-6.212, -3.586, 0.294], [-1.553, 4.483, 0.294], [-4.659, -0.897, 0.294], [-6.212, 1.793, 0.294], [-1.553, -0.897, 0.294], [-3.106, 1.793, 0.294], [-4.659, 4.483, 0.294], [-6.212, -3.586, 2.193], [-1.553, 4.483, 2.193], [-4.659, -0.897, 2.193], [-6.212, 1.793, 2.193], [-1.553, -0.897, 2.193], [-3.106, 1.793, 2.193], [-4.659, 4.483, 2.193], [-4.659, -2.69, 2.781], [-6.212, 0.0, 2.781], [-3.106, 0.0, 2.781], [-4.659, 2.69, 2.781], [0.0, 0.0, 2.781], [-1.553, 2.69, 2.781], [-3.106, 5.38, 2.781], [-4.66, -2.687, 4.686], [-6.21, 0.0, 4.704], [-3.105, -0.001, 4.691], [-4.656, 2.691, 4.689], [-0.0, -0.0, 4.686], [-1.555, 2.686, 4.697], [-3.107, 5.383, 4.696], [-6.207, -3.589, 5.254], [-1.558, 4.48, 5.257], [-4.651, -0.9, 5.264], [-6.211, 1.804, 5.257], [-1.551, -0.89, 5.263], [-3.111, 1.787, 5.263], [-4.664, 4.484, 5.254], [-6.2, -3.591, 7.166], [-4.67, 4.488, 7.167], [-6.206, 1.818, 7.174], [-1.564, 4.475, 7.183], [-3.115, 1.78, 7.189], [-1.546, -0.884, 7.189], [-4.646, -0.902, 7.192], [-6.21, 0.017, 7.68], [-1.546, 2.661, 7.705], [-3.128, 5.387, 7.712], [-4.652, 2.708, 7.742], [-4.663, -2.696, 7.75], [-6.205, -5.369, 7.754], [-3.097, -0.006, 7.77], [-6.236, 0.037, 9.573], [-1.529, 2.633, 9.619], [-3.141, 5.375, 9.633], [-4.636, 2.735, 9.69], [-4.676, -2.691, 9.706], [-7.745, 2.707, 9.708], [-3.09, -0.021, 9.75], [-1.57, 4.448, 10.032], [-4.712, -0.878, 10.188], [-6.181, 1.806, 10.201], [-3.088, 1.804, 10.237], [-1.5, -0.934, 10.273], [-6.213, -3.588, 10.299], [-4.67, 4.526, 10.292], [-1.542, 4.386, 12.35], [-5.519, -0.66, 12.419], [-2.399, 6.487, 12.586], [-5.805, 1.561, 12.577], [-3.057, 2.011, 12.621], [-6.201, -3.628, 12.894], [-4.877, 5.004, 12.931], [-1.662, 2.948, 14.23], [-4.479, 2.518, 14.259], [-5.059, -1.968, 14.276], [-7.287, 2.028, 14.292], [-2.282, -1.421, 14.365], [-3.993, 0.084, 14.871], [-1.312, 0.66, 14.893], [-3.362, 4.442, 14.941], [-6.796, -0.417, 14.962], [-6.202, 3.927, 14.979], [-3.592, -2.137, 16.154], [-5.76, 1.647, 16.107], [-6.39, -2.679, 16.119], [-2.336, 6.479, 16.115], [-2.974, 2.176, 16.099], [-4.688, 3.643, 16.807], [-5.323, -0.66, 16.793], [-5.963, -4.973, 16.802], [-1.886, 4.17, 16.806], [-2.543, -0.117, 16.812], [-4.065, 0.324, 18.443], [-4.693, -3.995, 18.438], [-6.852, -0.218, 18.448], [-1.279, 0.854, 18.445], [-3.422, 4.614, 18.45], [-4.467, 2.43, 18.837], [-5.085, -1.887, 18.815], [-7.28, 1.884, 18.828], [-1.662, 2.962, 18.834], [-2.282, -1.349, 18.822], [-3.818, -0.923, 20.442], [-6.025, 2.868, 20.446], [-6.614, -1.436, 20.453], [-1.047, -0.37, 20.496], [-3.196, 3.402, 20.484], [-4.906, 4.852, 21.134], [-5.554, 0.599, 21.151], [-6.206, -3.753, 21.158], [-2.143, 5.394, 21.202], [-2.771, 1.112, 21.108]]}, "structure_relaxed_in_r2scan": {"lattice_angstrom": [[-1.553, 8.069, 0.0], [-6.212, -5.38, 0.0], [-1.693, -5.973, 36.584]], "species": ["P", "P", "P", "P", "P", "Cr", "Cr", "Cr", "Cr", "Cr", "P", "P", "P", "P", "P", "P", "N", "N", "N", "N", "N", "N", "N", "Al", "Al", "Al", "Al", "Al", "Al", "Al", "N", "N", "N", "N", "N", "N", "N", "Al", "Al", "Al", "Al", "Al", "Al", "Al", "N", "N", "N", "N", "N", "N", "N", "Al", "Al", "Al", "Al", "Al", "Al", "Al", "N", "N", "N", "N", "N", "N", "N", "Al", "Al", "Al", "Al", "Al", "Al", "Al", "N", "N", "N", "N", "N", "N", "N", "Al", "Al", "Al", "Al", "Al", "Al", "Al", "N", "N", "N", "N", "N", "N", "N", "Al", "Al", "Al", "Al", "Al", "Al", "Al", "N", "N", "N", "N", "N", "N", "N", "Al", "Al", "Al", "Al", "Al", "Al", "Al", "N", "N", "N", "N", "N", "N", "N", "Al", "Al", "Al", "Al", "Al", "Al", "Al", "N", "N", "N", "N", "N", "N", "N", "Al", "Al", "Al", "Al", "Al", "Al", "Al", "P", "P", "P", "P", "P", "P", "P", "Cr", "Cr", "Cr", "Cr", "Cr", "P", "P", "P", "P", "P", "P", "P", "P", "P", "P", "Cr", "Cr", "Cr", "Cr", "Cr", "P", "P", "P", "P", "P", "P", "P", "P", "P", "P", "Cr", "Cr", "Cr", "Cr", "Cr", "P", "P", "P", "P", "P"], "cartesian_positions_angstrom": [[-3.39, 4.185, -14.373], [-3.973, -0.118, -14.21], [-6.91, -0.58, -14.262], [-1.376, 0.467, -14.229], [-6.152, 3.687, -14.257], [-2.377, 6.307, -13.713], [-3.519, -2.5, -13.598], [-3.005, 1.928, -13.673], [-5.892, 1.407, -13.541], [-6.424, -2.983, -13.484], [-7.643, 2.596, -12.37], [-1.897, 3.09, -12.072], [-4.893, -2.095, -11.964], [-3.18, 5.13, -12.05], [-4.378, 1.798, -11.915], [-5.584, 0.003, -11.806], [-7.744, 2.673, -10.364], [-4.638, 2.608, -10.315], [-4.722, -2.621, -10.264], [-1.633, 2.736, -10.291], [-3.113, 5.388, -10.25], [-6.192, 0.014, -10.15], [-3.085, -0.008, -9.861], [-4.688, 4.468, -9.782], [-6.272, -3.598, -9.777], [-1.548, -0.876, -9.686], [-6.239, 1.824, -9.646], [-1.565, 4.504, -9.633], [-3.088, 1.75, -9.572], [-4.6, -0.87, -9.499], [-4.686, 4.476, -7.848], [-6.233, -3.602, -7.839], [-6.201, 1.809, -7.764], [-1.549, 4.491, -7.76], [-1.488, -0.934, -7.748], [-3.101, 1.85, -7.695], [-4.697, -0.92, -7.651], [-3.076, -0.006, -7.25], [-3.121, 5.368, -7.179], [-4.681, -2.719, -7.171], [0.003, -0.0, -7.163], [-4.659, 2.71, -7.152], [-1.536, 2.7, -7.154], [-6.224, 0.015, -7.131], [-4.662, -2.708, -5.275], [-6.223, 0.012, -5.249], [-3.098, 0.001, -5.3], [-4.662, 2.697, -5.263], [0.003, 0.008, -5.268], [-1.537, 2.694, -5.266], [-3.116, 5.365, -5.278], [-6.21, -3.588, -4.665], [-1.557, 4.484, -4.67], [-4.651, -0.895, -4.701], [-6.213, 1.802, -4.668], [-1.559, -0.898, -4.694], [-3.101, 1.786, -4.693], [-4.663, 4.481, -4.667], [-6.212, -3.586, -2.781], [-1.553, 4.483, -2.781], [-4.659, -0.897, -2.781], [-6.212, 1.793, -2.781], [-1.553, -0.897, -2.781], [-3.106, 1.793, -2.781], [-4.659, 4.483, -2.781], [-4.659, -2.69, -2.193], [-6.212, 0.0, -2.193], [-3.106, 0.0, -2.193], [-4.659, 2.69, -2.193], [0.0, 0.0, -2.193], [-1.553, 2.69, -2.193], [-3.106, 5.38, -2.193], [-4.659, -2.69, -0.294], [-6.212, 0.0, -0.294], [-3.106, 0.0, -0.294], [-4.659, 2.69, -0.294], [0.0, 0.0, -0.294], [-1.553, 2.69, -0.294], [-3.106, 5.38, -0.294], [-6.212, -3.586, 0.294], [-1.553, 4.483, 0.294], [-4.659, -0.897, 0.294], [-6.212, 1.793, 0.294], [-1.553, -0.897, 0.294], [-3.106, 1.793, 0.294], [-4.659, 4.483, 0.294], [-6.212, -3.586, 2.193], [-1.553, 4.483, 2.193], [-4.659, -0.897, 2.193], [-6.212, 1.793, 2.193], [-1.553, -0.897, 2.193], [-3.106, 1.793, 2.193], [-4.659, 4.483, 2.193], [-4.659, -2.69, 2.781], [-6.212, 0.0, 2.781], [-3.106, 0.0, 2.781], [-4.659, 2.69, 2.781], [0.0, 0.0, 2.781], [-1.553, 2.69, 2.781], [-3.106, 5.38, 2.781], [-4.66, -2.688, 4.674], [-6.211, 0.001, 4.691], [-3.106, -0.002, 4.678], [-4.656, 2.69, 4.674], [0.0, 0.001, 4.676], [-1.557, 2.686, 4.679], [-3.108, 5.382, 4.683], [-6.21, -3.586, 5.265], [-1.559, 4.477, 5.268], [-4.651, -0.901, 5.276], [-6.208, 1.805, 5.27], [-1.552, -0.891, 5.274], [-3.112, 1.787, 5.276], [-4.665, 4.48, 5.267], [-6.205, -3.588, 7.156], [-4.673, 4.482, 7.16], [-6.201, 1.82, 7.168], [-1.569, 4.47, 7.169], [-3.117, 1.778, 7.178], [-1.547, -0.884, 7.177], [-4.648, -0.901, 7.181], [-6.216, 0.015, 7.7], [-1.552, 2.656, 7.744], [-3.132, 5.384, 7.736], [-4.64, 2.706, 7.792], [-4.666, -2.699, 7.778], [-6.204, -5.365, 7.776], [-3.099, -0.005, 7.804], [-6.244, 0.034, 9.56], [-1.542, 2.63, 9.632], [-3.146, 5.375, 9.617], [-4.617, 2.728, 9.716], [-4.678, -2.696, 9.694], [-7.746, 2.718, 9.686], [-3.097, -0.025, 9.739], [-1.579, 4.448, 10.069], [-4.72, -0.885, 10.213], [-6.186, 1.807, 10.222], [-3.076, 1.78, 10.353], [-1.497, -0.935, 10.282], [-6.217, -3.58, 10.349], [-4.669, 4.532, 10.348], [-1.573, 4.431, 12.367], [-5.547, -0.619, 12.42], [-2.368, 6.528, 12.535], [-5.794, 1.602, 12.568], [-2.902, 1.532, 12.806], [-6.214, -3.594, 12.914], [-4.897, 4.993, 12.924], [-1.672, 2.994, 14.212], [-4.5, 2.496, 14.232], [-5.068, -1.908, 14.237], [-7.319, 2.089, 14.22], [-2.296, -1.347, 14.245], [-4.055, 0.142, 14.882], [-1.273, 0.75, 14.988], [-3.392, 4.474, 14.896], [-6.835, -0.353, 14.985], [-6.207, 3.967, 14.987], [-3.583, -2.111, 16.124], [-5.77, 1.672, 16.059], [-6.392, -2.657, 16.074], [-2.359, 6.497, 16.039], [-2.998, 2.192, 16.096], [-4.698, 3.666, 16.786], [-5.33, -0.656, 16.776], [-5.959, -4.958, 16.792], [-1.901, 4.162, 16.779], [-2.541, -0.111, 16.78], [-4.069, 0.323, 18.429], [-4.69, -3.987, 18.442], [-6.868, -0.232, 18.438], [-1.273, 0.835, 18.446], [-3.426, 4.61, 18.435], [-4.477, 2.429, 18.794], [-5.095, -1.882, 18.775], [-7.275, 1.878, 18.791], [-1.68, 2.953, 18.792], [-2.274, -1.35, 18.795], [-3.813, -0.925, 20.393], [-6.014, 2.857, 20.414], [-6.638, -1.452, 20.419], [-1.03, -0.379, 20.483], [-3.202, 3.393, 20.469], [-4.915, 4.838, 21.067], [-5.582, 0.558, 21.165], [-6.19, -3.76, 21.143], [-2.148, 5.357, 21.191], [-2.758, 1.08, 21.094]]}}, {"contact_face": "(110)", "contact_strains_percent": [-2.1, -5.7], "area_angstrom2": 50.1, "formula": "Al54Cr16N54P32", "electron_barrier_eV": 2.06, "hole_barrier_eV": 3.55, "interface_energy_J_per_m2": 2.18, "rough_electron_barrier_at_the_opposite_face_eV": 2.52, "k_mesh": [4, 4, 1], "largest_force_eV_per_angstrom": 0.075, "relaxation_settled": true, "thickest_mixed_layer_angstrom": 0.0, "contact_atoms": 48, "contact_atoms_over_3.6_angstrom_from_the_semiconductors": 32, "structure_from_the_learned_potential": {"lattice_angstrom": [[-3.106, -5.38, 0.0], [6.212, -5.38, 0.0], [-2.093, 2.224, 34.693]], "species": ["P", "P", "P", "P", "Cr", "Cr", "P", "P", "Cr", "Cr", "P", "P", "P", "N", "N", "N", "N", "N", "N", "Al", "Al", "Al", "Al", "Al", "Al", "N", "N", "N", "N", "N", "N", "Al", "Al", "Al", "Al", "Al", "Al", "N", "N", "N", "N", "N", "N", "Al", "Al", "Al", "Al", "Al", "Al", "N", "N", "N", "N", "N", "N", "Al", "Al", "Al", "Al", "Al", "Al", "N", "N", "N", "N", "N", "N", "Al", "Al", "Al", "Al", "Al", "Al", "N", "N", "N", "N", "N", "N", "Al", "Al", "Al", "Al", "Al", "Al", "N", "N", "N", "N", "N", "N", "Al", "Al", "Al", "Al", "Al", "Al", "N", "N", "N", "N", "N", "N", "Al", "Al", "Al", "Al", "Al", "Al", "N", "N", "N", "N", "N", "N", "Al", "Al", "Al", "Al", "Al", "Al", "P", "P", "P", "P", "P", "Cr", "Cr", "P", "P", "Cr", "Cr", "P", "P", "P", "P", "Cr", "Cr", "P", "P", "P", "P", "Cr", "Cr", "P", "P", "P", "P", "Cr", "Cr", "P", "P", "P", "P", "Cr", "Cr"], "cartesian_positions_angstrom": [[4.513, -4.17, -14.347], [1.487, -1.448, -14.291], [5.261, -6.521, -13.847], [2.135, -3.889, -13.709], [0.155, -3.023, -13.152], [3.36, -5.76, -12.978], [1.166, -6.654, -12.885], [3.014, -9.316, -12.709], [0.606, -0.61, -12.243], [3.876, -3.396, -12.21], [-0.325, -5.131, -12.069], [4.454, -7.833, -12.024], [1.77, -2.517, -11.67], [3.154, -5.324, -10.456], [0.001, -5.315, -10.319], [1.495, -8.109, -10.275], [0.08, -0.084, -10.272], [4.575, -8.054, -10.276], [1.558, -2.711, -9.983], [1.62, -6.28, -9.813], [4.656, -6.213, -9.736], [3.029, -9.025, -9.704], [-0.057, -3.558, -9.612], [3.145, -3.648, -9.58], [-1.528, -6.246, -9.558], [1.56, -6.263, -7.866], [4.656, -6.276, -7.824], [3.1, -8.975, -7.806], [-0.026, -3.585, -7.758], [3.11, -3.61, -7.722], [-1.529, -6.263, -7.712], [1.557, -8.058, -7.194], [4.634, -8.062, -7.172], [3.106, -5.401, -7.168], [6.202, -5.378, -7.168], [0.028, -5.379, -7.149], [1.553, -2.695, -7.153], [1.556, -8.061, -5.295], [0.013, -5.379, -5.269], [-1.559, -2.688, -5.284], [3.105, -5.391, -5.279], [1.549, -2.692, -5.271], [-0.006, 0.0, -5.279], [3.109, -3.588, -4.684], [-1.552, -6.275, -4.677], [3.101, -8.964, -4.676], [1.557, -6.28, -4.665], [-0.003, -3.584, -4.672], [4.658, -6.278, -4.67], [3.106, -3.586, -2.781], [-1.553, -6.276, -2.781], [3.106, -8.966, -2.781], [1.553, -6.276, -2.781], [0.0, -3.586, -2.781], [4.659, -6.276, -2.781], [1.553, -8.069, -2.193], [0.0, -5.38, -2.193], [-1.553, -2.69, -2.193], [3.106, -5.38, -2.193], [1.553, -2.69, -2.193], [0.0, 0.0, -2.193], [1.553, -8.069, -0.294], [0.0, -5.38, -0.294], [-1.553, -2.69, -0.294], [3.106, -5.38, -0.294], [1.553, -2.69, -0.294], [0.0, 0.0, -0.294], [3.106, -3.586, 0.294], [-1.553, -6.276, 0.294], [3.106, -8.966, 0.294], [1.553, -6.276, 0.294], [0.0, -3.586, 0.294], [4.659, -6.276, 0.294], [3.106, -3.586, 2.193], [-1.553, -6.276, 2.193], [3.106, -8.966, 2.193], [1.553, -6.276, 2.193], [0.0, -3.586, 2.193], [4.659, -6.276, 2.193], [1.553, -8.069, 2.781], [0.0, -5.38, 2.781], [-1.553, -2.69, 2.781], [3.106, -5.38, 2.781], [1.553, -2.69, 2.781], [0.0, 0.0, 2.781], [1.557, -8.067, 4.705], [0.0, -5.377, 4.704], [-1.555, -2.689, 4.685], [3.11, -5.385, 4.69], [1.55, -2.688, 4.683], [-0.005, -0.003, 4.693], [3.098, -3.59, 5.242], [-1.56, -6.279, 5.258], [3.118, -8.972, 5.263], [1.56, -6.269, 5.265], [-0.004, -3.573, 5.258], [4.658, -6.284, 5.269], [3.093, -3.591, 7.142], [-1.562, -6.281, 7.175], [-0.009, -3.556, 7.173], [3.129, -8.983, 7.185], [1.564, -6.261, 7.207], [4.653, -6.291, 7.198], [1.55, -8.095, 7.664], [-0.022, -5.349, 7.68], [1.558, -2.694, 7.742], [6.201, -5.398, 7.756], [3.135, -5.355, 7.748], [4.659, -8.072, 7.798], [1.533, -8.104, 9.538], [-0.025, -5.334, 9.583], [1.569, -2.692, 9.678], [6.184, -5.424, 9.695], [3.126, -5.351, 9.712], [-1.563, -2.725, 9.806], [1.534, -6.285, 9.938], [-1.538, -6.263, 10.175], [3.028, -8.998, 10.23], [0.051, -3.609, 10.293], [3.126, -3.546, 10.321], [4.625, -6.299, 10.379], [1.083, -6.802, 12.131], [2.136, -9.141, 12.486], [-1.162, -6.524, 12.553], [0.879, -3.893, 12.796], [4.095, -6.626, 12.898], [3.061, -3.017, 13.212], [-0.052, -0.307, 13.296], [2.769, -5.137, 13.874], [-0.366, -2.459, 13.912], [0.607, -5.957, 14.1], [3.714, -8.632, 14.15], [-1.421, -5.154, 14.705], [1.689, -7.885, 14.78], [5.458, -4.86, 15.313], [2.344, -2.175, 15.28], [3.423, -4.09, 15.981], [0.32, -1.401, 15.995], [1.316, -4.91, 15.957], [4.416, -7.6, 15.99], [0.014, -3.486, 16.883], [3.117, -6.166, 16.89], [-2.104, -4.318, 16.903], [1.0, -7.008, 16.888], [2.058, -8.959, 17.566], [-1.052, -6.258, 17.557], [5.875, -5.904, 18.16], [2.759, -3.213, 18.118], [3.82, -5.156, 18.818], [0.701, -2.479, 18.822], [1.698, -6.007, 18.85], [-1.433, -3.291, 18.861], [0.429, -4.547, 19.809], [3.455, -7.266, 19.831], [-1.688, -5.389, 19.755], [1.366, -8.085, 19.719]]}, "structure_relaxed_in_r2scan": {"lattice_angstrom": [[-3.106, -5.38, 0.0], [6.212, -5.38, 0.0], [-2.182, 2.213, 34.647]], "species": ["P", "P", "P", "P", "Cr", "Cr", "P", "P", "Cr", "Cr", "P", "P", "P", "N", "N", "N", "N", "N", "N", "Al", "Al", "Al", "Al", "Al", "Al", "N", "N", "N", "N", "N", "N", "Al", "Al", "Al", "Al", "Al", "Al", "N", "N", "N", "N", "N", "N", "Al", "Al", "Al", "Al", "Al", "Al", "N", "N", "N", "N", "N", "N", "Al", "Al", "Al", "Al", "Al", "Al", "N", "N", "N", "N", "N", "N", "Al", "Al", "Al", "Al", "Al", "Al", "N", "N", "N", "N", "N", "N", "Al", "Al", "Al", "Al", "Al", "Al", "N", "N", "N", "N", "N", "N", "Al", "Al", "Al", "Al", "Al", "Al", "N", "N", "N", "N", "N", "N", "Al", "Al", "Al", "Al", "Al", "Al", "N", "N", "N", "N", "N", "N", "Al", "Al", "Al", "Al", "Al", "Al", "P", "P", "P", "P", "P", "Cr", "Cr", "P", "P", "Cr", "Cr", "P", "P", "P", "P", "Cr", "Cr", "P", "P", "P", "P", "Cr", "Cr", "P", "P", "P", "P", "Cr", "Cr", "P", "P", "P", "P", "Cr", "Cr"], "cartesian_positions_angstrom": [[4.581, -4.087, -14.316], [1.523, -1.383, -14.298], [5.306, -6.488, -13.828], [2.21, -3.828, -13.68], [0.191, -2.962, -13.129], [3.421, -5.717, -12.948], [1.214, -6.546, -12.893], [3.058, -9.289, -12.686], [0.607, -0.599, -12.245], [3.956, -3.253, -12.238], [-0.315, -5.099, -12.035], [4.496, -7.775, -12.04], [1.828, -2.476, -11.672], [3.139, -5.355, -10.352], [0.012, -5.303, -10.27], [1.499, -8.11, -10.244], [0.068, -0.067, -10.217], [4.599, -8.042, -10.268], [1.568, -2.687, -9.965], [1.613, -6.291, -9.789], [4.654, -6.214, -9.712], [3.043, -9.011, -9.72], [-0.038, -3.541, -9.615], [3.135, -3.651, -9.598], [-1.529, -6.226, -9.561], [1.554, -6.266, -7.824], [4.662, -6.276, -7.783], [3.104, -8.966, -7.792], [-0.022, -3.578, -7.741], [3.112, -3.608, -7.709], [-1.525, -6.256, -7.694], [1.557, -8.059, -7.198], [4.638, -8.061, -7.17], [3.106, -5.399, -7.173], [6.209, -5.371, -7.174], [0.03, -5.373, -7.148], [1.56, -2.69, -7.164], [1.557, -8.063, -5.282], [0.015, -5.376, -5.257], [-1.556, -2.689, -5.27], [3.108, -5.389, -5.27], [1.552, -2.689, -5.265], [-0.003, 0.004, -5.27], [3.109, -3.588, -4.693], [-1.551, -6.272, -4.687], [3.102, -8.963, -4.683], [1.56, -6.279, -4.674], [0.001, -3.582, -4.679], [4.66, -6.276, -4.68], [3.106, -3.586, -2.781], [-1.553, -6.276, -2.781], [3.106, -8.966, -2.781], [1.553, -6.276, -2.781], [0.0, -3.586, -2.781], [4.659, -6.276, -2.781], [1.553, -8.069, -2.193], [0.0, -5.38, -2.193], [-1.553, -2.69, -2.193], [3.106, -5.38, -2.193], [1.553, -2.69, -2.193], [0.0, 0.0, -2.193], [1.553, -8.069, -0.294], [0.0, -5.38, -0.294], [-1.553, -2.69, -0.294], [3.106, -5.38, -0.294], [1.553, -2.69, -0.294], [0.0, 0.0, -0.294], [3.106, -3.586, 0.294], [-1.553, -6.276, 0.294], [3.106, -8.966, 0.294], [1.553, -6.276, 0.294], [0.0, -3.586, 0.294], [4.659, -6.276, 0.294], [3.106, -3.586, 2.193], [-1.553, -6.276, 2.193], [3.106, -8.966, 2.193], [1.553, -6.276, 2.193], [0.0, -3.586, 2.193], [4.659, -6.276, 2.193], [1.553, -8.069, 2.781], [0.0, -5.38, 2.781], [-1.553, -2.69, 2.781], [3.106, -5.38, 2.781], [1.553, -2.69, 2.781], [0.0, 0.0, 2.781], [1.558, -8.069, 4.692], [0.0, -5.377, 4.691], [-1.555, -2.688, 4.677], [3.111, -5.384, 4.678], [1.551, -2.688, 4.673], [-0.004, -0.004, 4.684], [3.099, -3.59, 5.25], [-1.559, -6.279, 5.269], [3.117, -8.973, 5.275], [1.56, -6.27, 5.272], [-0.004, -3.573, 5.267], [4.658, -6.283, 5.283], [3.091, -3.593, 7.133], [-1.562, -6.28, 7.17], [-0.008, -3.556, 7.163], [3.124, -8.984, 7.18], [1.562, -6.261, 7.184], [4.654, -6.291, 7.196], [1.543, -8.093, 7.689], [-0.018, -5.349, 7.703], [1.56, -2.696, 7.769], [6.203, -5.398, 7.789], [3.13, -5.355, 7.775], [4.658, -8.078, 7.824], [1.529, -8.1, 9.534], [-0.015, -5.33, 9.58], [1.562, -2.688, 9.666], [6.186, -5.425, 9.709], [3.123, -5.351, 9.702], [-1.562, -2.73, 9.789], [1.538, -6.289, 9.978], [-1.523, -6.264, 10.204], [3.017, -8.989, 10.255], [0.056, -3.607, 10.331], [3.116, -3.542, 10.398], [4.616, -6.301, 10.385], [1.08, -6.835, 12.143], [2.148, -9.136, 12.482], [-1.17, -6.534, 12.577], [0.901, -3.898, 12.78], [4.155, -6.658, 12.88], [3.055, -3.063, 13.187], [-0.002, -0.28, 13.338], [2.803, -5.194, 13.831], [-0.328, -2.448, 13.927], [0.619, -5.971, 14.095], [3.727, -8.653, 14.141], [-1.402, -5.15, 14.719], [1.686, -7.889, 14.764], [5.472, -4.873, 15.345], [2.371, -2.178, 15.266], [3.437, -4.094, 15.973], [0.339, -1.403, 15.998], [1.328, -4.902, 15.952], [4.43, -7.599, 15.98], [0.016, -3.489, 16.876], [3.115, -6.173, 16.864], [-2.108, -4.316, 16.896], [0.991, -7.008, 16.871], [2.043, -8.94, 17.543], [-1.059, -6.244, 17.549], [5.856, -5.896, 18.137], [2.749, -3.185, 18.099], [3.801, -5.118, 18.78], [0.685, -2.436, 18.795], [1.678, -5.96, 18.819], [-1.45, -3.236, 18.835], [0.401, -4.506, 19.778], [3.409, -7.226, 19.781], [-1.716, -5.341, 19.705], [1.326, -8.033, 19.675]]}}], "notes_on_the_results": {"notes": ["the search could add or remove atoms at the chemical potentials given, as if from a reservoir, and the interface energy includes what that gained; had the two crystals been their only source, with pure elements left over, the same cells would give 2.18 J/m², or less if those elements reacted in turn"]}, "run_times": ["structure search with the learned potential PET-MAD, 3 runs (156 to 219 atoms): 863 to 1,247 s each on 16 vCPUs (AMD EPYC).", "r²SCAN relaxation in our DFT code, 2 runs (156 to 189 atoms): 246 to 326 s each on 16 vCPUs (AMD EPYC).", "r²SCAN single point in our DFT code (189 atoms): 573 s on 16 vCPUs (AMD EPYC).", "r²SCAN single point in our DFT code (156 atoms): 152 s on 16 vCPUs (AMD EPYC)."]}